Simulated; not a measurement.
{"formula": "Sc3PdAu2In3", "space_group": "P-62m", "property": "Bader charges", "method": {"name": "r²SCAN, with Bader's analysis of the density", "program": "our DFT code", "known_error": "In our tests on over 100 crystals, our DFT code's and VASP's mean charges of an element differed by 0.01 e in the median, and by about 0.3 e at most, in perchlorates, where our DFT code's match a calculation with all the electrons."}, "notes": ["A Bader charge is not an oxidation state: in a salt it's usually smaller, and in an alloy it also counts how the atoms share the space.", "Our own script averages the atoms' charges, and gives any maximum of the density on a bond between two like atoms of a non-metal or metalloid to those atoms.", "Electrons between the atoms, as in an electride, count as an atom's unless the density has a maximum there.", "The values leave out spin–orbit coupling."], "structure": {"cell": {"a": 7.681, "c": 3.505}, "sites": [["Sc", "3f", 0.3947, 0, 0], ["Pd", "1a", 0, 0, 0], ["Au", "2d", "1/3", "2/3", 0.5], ["In", "3g", 0.7304, 0, 0.5]], "relaxed_in": "r²SCAN", "starting_structure": "a calculated one from the Open Quantum Materials Database"}, "values": {"mean_charges_e": {"Sc": 1.6, "Pd": -1.2, "Au": -1.74, "In": -0.04}, "mean_basin_volumes_Å3": {"Sc": 11.8, "Pd": 21.7, "Au": 28.3, "In": 21.8}}, "ground_state": {"method": "r²SCAN", "program": "our DFT code", "energy_above_hull_meV_per_atom": 0, "magnetic_order": "none"}, "run_times": {"this_property": ["Our DFT code, r²SCAN single point with Bader charges (9 atoms, 686 k-points): 47 s on 4 vCPUs (AMD EPYC)."]}}